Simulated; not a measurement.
{"formula": "MnRh2Ir8", "space_group": "C2/m", "property": "relaxed structure and formation energy", "method": {"name": "r²SCAN", "program": "dft", "known_error": "On magnetic metals in our tests, it missed measured formation enthalpies by 0.08 eV per atom and volumes by 2% on average. Its competing phases and elements may have used any of our builds. Put on one zero, their energies agreed within 0.13 meV per atom in nine of ten, but about one magnetic run in fifty ended in another state."}, "notes": ["A learned potential took the relaxation's first steps, and DFT finished it. No distortion of lower symmetry was looked for, except any that an order of spins or orbitals brings, so the crystal may be unstable against one.", "The values with spin–orbit coupling rest on a further run, with no atom moved and the spins started along c. All the others leave it out.", "The hull is built from a list of measured and predicted phases of these elements, in the same method. Most of those were relaxed by a learned potential and then loosely by DFT, which in a few left the potential's cell as it was.", "In our tests the cohesive energies of 22 transition metals missed by 0.4 eV per atom on average, and a compound carries its elements' errors in proportion.", "The states at the Fermi level are averaged over about 0.1 eV.", "A label such as Ir1 counts that element's sites, in the structure's order.", "The formation energy is relative to antiferromagnetic δ-Mn (lower in r²SCAN than its usual form), fcc Rh and fcc Ir.", "Our list of phases has no other structure of this formula, so none was compared.", "r²SCAN can give a metal moments that are too large, or that the real one lacks, and can choose the wrong order."], "caution": "Some of these results are doubtful; see the notes after them.", "values": {"formation_energy_eV_per_atom": -0.093, "energy_above_hull_meV_per_atom": 19, "cohesive_energy_eV_per_atom": 6.56, "band_gap_eV": 0.0, "states_at_fermi_level_per_eV_per_atom": 0.92, "unenhanced_sommerfeld_coefficient_mJ_per_K2_per_mol_of_atoms": 2.16, "density_g_per_cm3": 19.37, "volume_Å3_per_atom": 14.01, "magnetic_order": "ferromagnetic", "kind_of_order_is_decided_in_this_method": false, "net_moment_μB_per_formula_unit": 2.16, "formation_energy_with_spin_orbit_eV_per_atom": -0.1, "band_gap_with_spin_orbit_eV": 0.0, "states_at_fermi_level_with_spin_orbit_per_eV_per_atom": 0.93, "dimensions_of_bonding": 3, "is_polar": false, "nearest_neighbours_Å": {"Ir–Ir": 2.68, "Mn–Ir": 2.7, "Rh–Ir": 2.7}, "neighbours": {"Mn": "12 Ir (8 at 2.70 and 4 at 2.71 Å) [cuboctahedron]", "Rh": "10 Ir at 2.70 to 2.73 Å and 2 Rh at 2.72 Å [cuboctahedron]", "Ir1": "8 Ir (1 at 2.69, 3 at 2.70 and 4 at 2.71 Å), 1 Mn at 2.71 Å and 3 Rh (2 at 2.71 and 1 at 2.72 Å) [cuboctahedron]", "Ir2": "3 Rh at 2.70 Å, 8 Ir (1 at 2.70, 6 at 2.71 and 1 at 2.72 Å) and 1 Mn at 2.71 Å [cuboctahedron]", "Ir3": "7 Ir at 2.68 to 2.72 Å, 2 Mn at 2.70 Å and 3 Rh (2 at 2.71 and 1 at 2.73 Å) [cuboctahedron]", "Ir4": "9 Ir at 2.68 to 2.72 Å, 2 Mn at 2.70 Å and 1 Rh at 2.72 Å [cuboctahedron]"}, "shortest_distances_of_other_pairs_Å": {"Mn–Rh": 3.82, "Mn–Mn": 3.82}, "lowest_mixture_of_other_formulas": [{"formula": "MnIr7", "space_group": "Fm-3m", "share_of_atoms": 0.727, "formation_energy_eV_per_atom": -0.144, "structure_is_from": "Alexandria"}, {"formula": "Rh2Ir", "space_group": "Immm", "share_of_atoms": 0.273, "formation_energy_eV_per_atom": -0.025, "structure_is_from": "Alexandria"}], "energy_above_that_mixture_meV_per_atom": 19}, "structure": {"cell": {"a": 13.796, "b": 3.824, "c": 6.058, "beta": 105.28}, "sites": [["Mn", "2a", 0, 0, 0], ["Rh", "4i", 0.2725, 0, 0.3616], ["Ir", "4i", 0.0905, 0, 0.4553], ["Ir", "4i", 0.1815, 0, 0.9078], ["Ir", "4i", 0.3646, 0, 0.8191], ["Ir", "4i", 0.4553, 0, 0.2716]], "relaxed_in": "r²SCAN", "before_relaxation": {"source": "a calculated one from the Alexandria database", "space_group": "C2/m", "cell": {"a": 13.885, "b": 3.844, "c": 6.089, "beta": 105.22}, "sites": [["Mn", "2a", 0, 0, 0], ["Rh", "4i", 0.2728, 0, 0.3623], ["Ir", "4i", 0.09, 0, 0.4523], ["Ir", "4i", 0.1804, 0, 0.908], ["Ir", "4i", 0.3661, 0, 0.822], ["Ir", "4i", 0.456, 0, 0.2685]]}}, "notes_on_the_results": {"notes": ["The magnetic order is undecided, since the lowest states are too close to rank with confidence."]}, "run_times": {"relaxation_and_ground_state": ["The learned potential PET-OMat, first guess at the structure, which DFT may not use (11 atoms): 8 s on 4 vCPUs (AMD EPYC).", "r²SCAN single point (11 atoms, 72 k-points, spin-polarised): 14 s on 4 vCPUs (AMD EPYC).", "r²SCAN single point, 13 runs (spin-polarised): from 10 s (11 atoms, 360 k-points, light settings) to 2.0 min (44 atoms, 84 k-points, light settings) on 16 vCPUs (AMD EPYC), summing to 7.2 min.", "r²SCAN relaxation, 4 runs (spin-polarised): from 18 s (22 atoms, 120 k-points, 4 steps) to 61 s (22 atoms, 294 k-points, 4 steps) on 16 vCPUs (AMD EPYC), summing to 2.4 min.", "r²SCAN single point with band energies (11 atoms, 588 k-points, bands at 404 k-points, spin-polarised): 45 s on 16 vCPUs (AMD EPYC).", "r²SCAN single point with density of states (11 atoms, 135 k-points, 1,080-point k-mesh for the density of states, spin-polarised): 20 s on 16 vCPUs (AMD EPYC).", "r²SCAN+SOC single point with density of states (11 atoms, 135 k-points, 1,080-point k-mesh for the density of states): 88 s on 16 vCPUs (AMD EPYC).", "Together these used 3.3 vCPU-hours."]}}